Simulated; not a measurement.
{"formula": "BaV3O8", "space_group": "P-1", "property": "relaxed structure and formation energy", "method": {"name": "r²SCAN+U (U = 1 eV on V)", "program": "dft", "known_error": "On oxides and halides with a U in our tests, it missed measured formation enthalpies by 0.03 eV per atom and volumes by 1% on average. Its competing phases and elements may have used one too. Put on one zero, their energies agreed within 0.13 meV per atom in nine of ten, but about one magnetic run in fifty ended in another state."}, "notes": ["A learned potential took the relaxation's first steps, and DFT finished it. No distortion of lower symmetry was looked for, except any that an order of spins or orbitals brings, so the crystal may be unstable against one.", "The hull is built from a list of measured and predicted phases of these elements, in the same method. Most of those were relaxed by a learned potential and then loosely by DFT, which in a few left the potential's cell as it was.", "The energies of the metals with a U, and of O₂, F₂ and Cl₂, each have a shift that is fitted to measured formation enthalpies.", "A label such as V1 counts that element's sites, in the structure's order.", "The formation energy is relative to bcc Ba, V's fitted energy and O₂'s fitted energy.", "In our tests on six oxides and oxyhalides of Ti or V with one d electron, the gap in r²SCAN with a U was 0.1 to 0.7 eV too narrow in three, but about 0.8 too wide in the three whose measured gaps are only 0.1 to 0.2 eV.", "r²SCAN+U can choose the wrong magnetic order, or give one to a crystal that really has none.", "A U can give moments to a compound with one d electron that really has none, as it does the metal SrVO₃, and VO₂, whose ions really pair.", "With a U, an order of the d orbitals can distort a crystal far more than it really does."], "caution": "Some of these results are doubtful; see the notes after them.", "structure": {"cell": {"a": 5.028, "b": 5.046, "c": 7.808, "alpha": 89.72, "beta": 71.23, "gamma": 60.32}, "sites": [["Ba", "1a", 0, 0, 0], ["V", "1g", 0, 0.5, 0.5], ["V", "2i", 0.4769, 0.7651, 0.2842], ["O", "2i", 0.1216, 0.758, 0.3437], ["O", "2i", 0.2156, 0.5245, 0.6477], ["O", "2i", 0.3642, 0.3169, 0.9441], ["O", "2i", 0.4076, 0.1292, 0.3394]], "relaxed_in": "r²SCAN+U (U = 1 eV on V)", "before_relaxation": {"source": "a calculated one from the Alexandria database", "space_group": "R-3", "cell": {"a": 5.15, "c": 22.319}, "sites": [["Ba", "3a", 0, 0, 0], ["V", "3b", 0, 0, 0.5], ["V", "6c", 0, 0, 0.2376], ["O", "6c", 0, 0, 0.3136], ["O", "18f", 0.0128, 0.3688, 0.1161]]}}, "values": {"formation_energy_eV_per_atom": -2.614, "energy_above_hull_meV_per_atom": 54, "band_gap_eV": 1.2, "gap_is_direct": false, "least_direct_gap_eV": 1.27, "density_g_per_cm3": 4.34, "volume_Å3_per_atom": 13.34, "magnetic_order": "ferromagnetic", "kind_of_order_is_decided_in_this_method": false, "net_moment_μB_per_formula_unit": 1.0, "dimensions_of_bonding": 3, "is_polar": false, "nearest_neighbours_Å": {"V–O": 1.66, "Ba–O": 2.91}, "neighbours": {"Ba": "12 O at 2.91 to 3.17 Å [distorted BaO₁₂ cuboctahedron]", "V1": "6 O (2 at 1.86 and 4 at 1.96 Å) [VO₆ octahedron]", "V2": "4 O at 1.66 to 1.76 Å [VO₄ tetrahedron, angles 105 to 115°]", "O1 and O4": "2 V (1 at 1.71 to 1.72 and 1 at 1.96 Å) (128° apart) and 1 Ba at 3.05 to 3.06 Å", "O2": "2 V at 1.76 and 1.86 Å (132° apart) and 1 Ba at 3.17 Å", "O3": "1 V at 1.66 Å and 3 Ba (1 at 2.91, 1 at 2.95 and 1 at 2.97 Å)"}, "shortest_distances_of_other_pairs_Å": {"V–V": 3.3, "Ba–V": 3.54}, "lowest_mixture_of_other_formulas": [{"formula": "BaV2O6", "space_group": "C222", "share_of_atoms": 0.75, "formation_energy_eV_per_atom": -2.714, "structure_is_from": "the Materials Project"}, {"formula": "VO2", "space_group": "P2_1/c", "share_of_atoms": 0.25, "formation_energy_eV_per_atom": -2.465, "structure_is_from": "our own calculations"}], "energy_above_that_mixture_meV_per_atom": 38}, "notes_on_the_results": {"notes": ["The crystal's relaxation began in space group R-3 with 12 atoms in the primitive cell, and didn't keep that symmetry.", "Through its 12 O, Ba shares edges with 6 Ba and 6 V, and corners with 6 V. Through its 6 O, V1 shares corners with 6 Ba and 6 V (V–O–V 128 to 132°). Through its 4 O, V2 shares edges with 3 Ba, and corners with 3 V (V–O–V 128 to 132°).", "The crystal lies 54 meV per atom above another structure of this formula, one from the Materials Project in space group P2_1/m. That structure has a formation energy of −2.667 eV per atom and 13.5 Å³ per atom, and is listed with 24 atoms in its primitive cell. On its own mesh of k-points, that structure's gap is 1.5 eV in r²SCAN+U (a full calculation may find another magnetic order, and a gap that differs by about 1 eV). The Materials Project or the COD lists a sample in that space group.", "The magnetic order is undecided, since the lowest states are too close to rank with confidence.", "Occupations of the d shells' natural orbitals, out of 1 for each spin, with U = 1 eV on V: V1, majority 0.97, 0.36, 0.29, 0.23, 0.20 and minority 0.31, 0.28, 0.18, 0.16, 0.11; V2, majority 0.37, 0.36, 0.34, 0.30, 0.28 and minority 0.36, 0.35, 0.34, 0.29, 0.28.", "The electrons with a U may settle in several states, and this is the lowest that a search found in this cell. The orbitals with a U have less symmetry than the starting structure, and the atoms were free to follow.", "The band gap is indirect, from a point near k = (0.55, 0.3, 0.49) to the zone-boundary point k = (0.5, 0, 0). Both edges of the gap belong to the majority spin. The least direct gap within one spin lies at a point near k = (0.5, 0.35, 0.43). Here k is in the reciprocal axes of the conventional cell."]}, "run_times": {"relaxation_and_ground_state": ["The learned potential PET-OMat, first guess at the structure, which DFT may not use (12 atoms): 9 s on 4 vCPUs (Intel Xeon).", "r²SCAN+U single point, 11 runs (12 atoms): from 9 s (64 k-points, spin-polarised) to 36 s (75 k-points, spin-polarised) on 4 vCPUs, summing to 4.6 min.", "r²SCAN+U single point, 8 runs (spin-polarised, light settings): from 12 s (24 atoms, 40 k-points) to 29 s (48 atoms, 20 k-points) on 16 vCPUs (AMD EPYC), summing to 2.1 min.", "r²SCAN+U search for the lowest filling of the orbitals, 3 runs (12 atoms, spin-polarised, light settings): from 21 s (18 k-points) to 2.2 min (25 k-points) on 4 vCPUs, summing to 4.0 min.", "r²SCAN+U relaxation, 5 runs (spin-polarised): from 31 s (24 atoms, 128 k-points, 2 steps) to 47 s (12 atoms, 75 k-points, 17 steps) on 16 vCPUs (AMD EPYC), summing to 3.0 min.", "r²SCAN+U single point with band energies, 3 runs (12 atoms, 256 k-points, spin-polarised): from 17 s (bands at 30 k-points) to 23 s (bands at 37 k-points) on 16 vCPUs (AMD EPYC), summing to 58 s.", "Together these used 2.2 vCPU-hours."]}}